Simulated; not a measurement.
{"series": "cyclo[C(CH)CHCHCHCH]* + O* → cyclo[C(C)CHCHCHCH]* + OH*, on the clean faces of conductors", "what_changes": "the face", "about": "These values are gathered from the members' own records, and the series may have further members that aren't given here. A pair of members is compared in the methods that have both. The methods disagree on it if two put it in opposite orders, each by more than any stated margin, and it's otherwise too close to tell if one is within that margin. Signs are counted likewise. A percentage is null where the mean size is within the margin. Agreement between methods doesn't show that they're right.", "quantities": [{"quantity": "the reaction's energy, in eV", "methods_and_checks": ["Plane-wave PAW DFT. rev-vdW-DF2 made the structures and vibrations, from starts that learned potentials proposed, and r²SCAN+rVV10, optB88-vdW and RPBE are single points on those structures. optB88-vdW is close kin to rev-vdW-DF2, so their agreement shows little, and RPBE has no dispersion, so it binds large fragments too weakly. A star marks what is adsorbed. Each fragment is alone in its cell on a clean face, where a film that grows is crowded and rough. Energies are electronic, with no zero-point energy unless they say so. Against 9 binding energies of H, O and small molecules on Ru, Rh and Ir, derived from measurements, the mean absolute error was 0.33 eV (29% of the mean size) in rev-vdW-DF2, 0.49 (43%) in r²SCAN+rVV10, 0.33 (29%) in optB88-vdW and 0.29 (25%) in RPBE. In rev-vdW-DF2, all of them were too strong. RPBE's error is mostly that of NH₃ and two alkanes, which it binds too weakly or not at all. In rev-vdW-DF2, 7 differences between them of over 0.2 eV (0.61 on average) were 25% off, and 100% had the right sign. So rev-vdW-DF2 missed our pass mark (0.2 eV and 25%, with differences under 50% off and 85% right in sign). Trends between faces are barely tested. No measured case had a halogen, a precursor or a large ligand, or was on Mo or a compound."], "members": [{"member": "Ir(111)", "rev-vdW-DF2": 0.28, "r²SCAN+rVV10": 0.25, "optB88-vdW": 0.33, "RPBE": 0.27}, {"member": "Ir(211)", "rev-vdW-DF2": -0.22, "r²SCAN+rVV10": -0.3, "optB88-vdW": -0.13, "RPBE": -0.2}, {"member": "Rh(100)", "rev-vdW-DF2": -0.09, "r²SCAN+rVV10": -0.14, "optB88-vdW": -0.05, "RPBE": -0.17}, {"member": "Rh(111)", "rev-vdW-DF2": 0.26, "r²SCAN+rVV10": 0.15, "optB88-vdW": 0.32, "RPBE": 0.34}, {"member": "Rh(211)", "rev-vdW-DF2": -0.53, "r²SCAN+rVV10": -0.6, "optB88-vdW": -0.52, "RPBE": -0.54}, {"member": "Ru(0001)", "rev-vdW-DF2": 0.46, "r²SCAN+rVV10": 0.49, "optB88-vdW": 0.48, "RPBE": 0.44}], "agreement": {"margin": 0.05, "all methods but RPBE": {"on_each_member's_sign": {"agree": 5, "disagree": 0, "too_close_to_tell": 1}, "on_each_pair's_order": {"agree": 14, "disagree": 0, "too_close_to_tell": 1}}, "all methods": {"on_each_member's_sign": {"agree": 5, "disagree": 0, "too_close_to_tell": 1}, "on_each_pair's_order": {"agree": 13, "disagree": 1, "too_close_to_tell": 1}}, "r²SCAN+rVV10 against rev-vdW-DF2": {"on_each_member's_sign": {"agree": 6, "disagree": 0}, "on_each_pair's_order": {"agree": 14, "disagree": 0, "too_close_to_tell": 1}, "mean_difference": -0.0517, "mean_absolute_difference_as_percent_of_the_mean_size": 20.1, "mean_absolute_difference_in_changes_between_members_as_percent_of_their_mean_size": 12.8}, "optB88-vdW against rev-vdW-DF2": {"on_each_member's_sign": {"agree": 5, "disagree": 0, "too_close_to_tell": 1}, "on_each_pair's_order": {"agree": 14, "disagree": 0, "too_close_to_tell": 1}, "mean_difference": 0.045, "mean_absolute_difference_as_percent_of_the_mean_size": 14.7, "mean_absolute_difference_in_changes_between_members_as_percent_of_their_mean_size": 7.8}, "RPBE against rev-vdW-DF2": {"on_each_member's_sign": {"agree": 6, "disagree": 0}, "on_each_pair's_order": {"agree": 13, "disagree": 0, "too_close_to_tell": 2}, "mean_difference": -0.00333, "mean_absolute_difference_as_percent_of_the_mean_size": 12.0, "mean_absolute_difference_in_changes_between_members_as_percent_of_their_mean_size": 13.5}}}, {"quantity": "the barrier, as the rise from the reactants to the highest of them, the top and the products, in eV", "methods_and_checks": ["Plane-wave PAW DFT. rev-vdW-DF2 made the structures and vibrations, from starts that learned potentials proposed, and r²SCAN+rVV10, optB88-vdW and RPBE are single points on those structures. optB88-vdW is close kin to rev-vdW-DF2, so their agreement shows little, and RPBE has no dispersion, so it binds large fragments too weakly. A star marks what is adsorbed. Each fragment is alone in its cell on a clean face, where a film that grows is crowded and rough. Energies are electronic, with no zero-point energy unless they say so. Against 15 barriers of small molecules on Ru, Rh, Ir and NiAl, derived from measurements (three are those of functionals that match molecular beams, one of them RPBE), the mean absolute error was 0.41 eV (46% of the mean size) in rev-vdW-DF2, 0.50 (55%) in r²SCAN+rVV10, 0.35 (39%) in optB88-vdW and 0.16 (18%) in RPBE. On average rev-vdW-DF2 put the 7 from the gas 0.56 eV (77%) too low, the 5 splittings on the surface 0.29 eV (31%) too low and the 3 recombinations 0.28 eV (22%) too high. In rev-vdW-DF2, 29 differences between them of over 0.2 eV (0.87 on average) were 58% off, and 86% had the right sign. So rev-vdW-DF2 missed our pass mark (0.2 eV and 25%, with differences under 50% off and 85% right in sign). RPBE met it. Trends between faces are barely tested. No measured case had a halogen, a precursor or a large ligand, or was on Mo or a silicide."], "members": [{"member": "Ir(111)", "rev-vdW-DF2": 1.34, "r²SCAN+rVV10": 1.44, "optB88-vdW": 1.39, "RPBE": 1.38}, {"member": "Ir(211)", "rev-vdW-DF2": 1.39, "r²SCAN+rVV10": 1.45, "optB88-vdW": 1.49, "RPBE": 1.58}, {"member": "Rh(100)", "rev-vdW-DF2": 1.08, "r²SCAN+rVV10": 1.15, "optB88-vdW": 1.1, "RPBE": 1.06}, {"member": "Rh(111)", "rev-vdW-DF2": 1.36, "r²SCAN+rVV10": 1.4, "optB88-vdW": 1.42, "RPBE": 1.42}, {"member": "Rh(211)", "rev-vdW-DF2": 0.8, "r²SCAN+rVV10": 0.82, "optB88-vdW": 0.85, "RPBE": 0.93}, {"member": "Ru(0001)", "rev-vdW-DF2": 1.46, "r²SCAN+rVV10": 1.58, "optB88-vdW": 1.51, "RPBE": 1.47}], "agreement": {"margin": 0.05, "all methods but RPBE": {"on_each_member's_sign": {"agree": 6, "disagree": 0}, "on_each_pair's_order": {"agree": 11, "disagree": 0, "too_close_to_tell": 4}}, "all methods": {"on_each_member's_sign": {"agree": 6, "disagree": 0}, "on_each_pair's_order": {"agree": 10, "disagree": 1, "too_close_to_tell": 4}}, "r²SCAN+rVV10 against rev-vdW-DF2": {"on_each_member's_sign": {"agree": 6, "disagree": 0}, "on_each_pair's_order": {"agree": 12, "disagree": 0, "too_close_to_tell": 3}, "mean_difference": 0.0683, "mean_absolute_difference_as_percent_of_the_mean_size": 5.5, "mean_absolute_difference_in_changes_between_members_as_percent_of_their_mean_size": 16.2}, "optB88-vdW against rev-vdW-DF2": {"on_each_member's_sign": {"agree": 6, "disagree": 0}, "on_each_pair's_order": {"agree": 11, "disagree": 0, "too_close_to_tell": 4}, "mean_difference": 0.055, "mean_absolute_difference_as_percent_of_the_mean_size": 4.4, "mean_absolute_difference_in_changes_between_members_as_percent_of_their_mean_size": 10.1}, "RPBE against rev-vdW-DF2": {"on_each_member's_sign": {"agree": 6, "disagree": 0}, "on_each_pair's_order": {"agree": 10, "disagree": 1, "too_close_to_tell": 4}, "mean_difference": 0.0683, "mean_absolute_difference_as_percent_of_the_mean_size": 6.1, "mean_absolute_difference_in_changes_between_members_as_percent_of_their_mean_size": 33.6}}}]}